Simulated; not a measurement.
{"material": "amorphous Hf₀.₉Ca₀.₁O₁.₁₆N₀.₅ on 4H-SiC", "family": "amorphous insulators on GaN and silicon carbide", "design": {"channel": "4H-SiC", "host": "Hf", "guest": "Ca", "share": 0.1, "nitrogen": 0.3}, "what": "one periodic stack of amorphous Hf₀.₉Ca₀.₁O₁.₁₆N₀.₅ and 4H-SiC(0001), with two interfaces", "formula": "Ca4Hf34C120H24N22O51Si120", "method": "Quenched from the melt with the learned potential PET-MAD, and partly relaxed in r²SCAN with the channel's inner planes held. The barriers use this stack's line-up, HSE06 edges for the channel, and dielectric-dependent PBE0 edges for the vibrating glass. The channel is two mirrored halves, whose backs are capped with hydrogen and face each other across a gap.", "check_against_measurements": {"summary": "Barriers for holes were compared with 18 photoemission values from three groups, mostly of simple oxides on GaN. A change of insulator within one group's values was 0.63 eV off, against 1.03 eV for predicting no change, but among the metal oxides alone it was hardly better than predicting no change. Barriers for electrons failed the same check (1.6 eV off, no better than no change), and oxynitrides, the interface's own dipole and the other properties are unchecked.", "properties": {"barrier for holes": {"bar": "missed, with an error in a change of 0.63 eV, where 0.5 was allowed and predicting no change gives 1.03", "least_change_taken_as_resolved": "0.65 eV"}}, "failed": {"barrier for electrons": "an error in a change of 1.63 eV, against a bar of 0.50 and 1.60 for predicting no change"}}, "known_limit": "Against 12 measured cases on GaN and SiC, ten of this method's conduction edges were within about 0.8 eV, as often high as low. MgO's was about 3 eV too low, and that of an oxide of Al and Ti 1.5 eV too high. So a change in the barrier for electrons between insulators was no better than predicting none.", "caveats": ["By our own rule, a cell is partly crystallised if its cations' strongest Bragg peak is over half a perfect crystal's. Glassy ones have 0.15 to 0.4 of it, and some lie between.", "The hybrid's gaps of these glasses can miss those of real films by about 2 eV either way. Silica's is 9.9 eV against a measured 8.9 (Afanas'ev and Stesmans, 2000), and MgO's barriers on GaN are 2.3 eV for holes and 0.1 for electrons, against a measured 1.2 and 2.8 (Supardan and colleagues, 2019)."], "against_photoemission": "This very pair wasn't compared. In the check's HfO₂ on 4H-SiC, the insulator's conduction edge over the channel's valence edge is 0.23 eV above one group's measured value, and the barrier for holes is 0.57 eV above one group's measured value. Nitrogen moves the valence edge, and this design may miss by another amount.", "quench_ps": 13.8, "partly_crystallised": false, "strongest_bragg_peak_of_the_cations": 0.26, "barriers_ev": {"electrons": -0.292, "holes": 1.393}, "r2scan_gap_at_one_k_point_ev": 1.838, "largest_force_left_ev_angstrom": 0.121, "structure_from_learned_potential": {"lattice_angstrom": [[9.228, 5.328, 0.0], [-9.228, 5.328, 0.0], [0.0, 0.0, 44.152]], "sites_fractional": [["Si", 0.0014, 0.5025, 0.6207], ["Si", 0.1704, 0.8377, 0.6195], ["Si", 0.9993, 0.9993, 0.6218], ["Si", 0.1645, 0.3343, 0.6223], ["Si", 0.3351, 0.6675, 0.6205], ["Si", 0.3333, 0.1714, 0.6212], ["Si", 0.4999, 0.5018, 0.6207], ["Si", 0.6651, 0.8329, 0.6192], ["Si", 0.4976, 0.9998, 0.622], ["Si", 0.663, 0.3351, 0.6211], ["Si", 0.8337, 0.666, 0.6202], ["Si", 0.8322, 0.1717, 0.6205], ["C", 0.1688, 0.669, 0.6068], ["C", 0.3348, 0.005, 0.6067], ["C", 0.1651, 0.1682, 0.6074], ["C", 0.3321, 0.4996, 0.6071], ["C", 0.4987, 0.8345, 0.6064], ["C", 0.4986, 0.3358, 0.6064], ["C", 0.6668, 0.6664, 0.6062], ["C", 0.8332, 0.0019, 0.6072], ["C", 0.6629, 0.1673, 0.6071], ["C", 0.833, 0.4991, 0.6067], ["C", 0.0007, 0.8339, 0.6063], ["C", 0.0015, 0.3364, 0.6066], ["Si", 0.167, 0.6668, 0.5636], ["Si", 0.3339, 0.0012, 0.5638], ["Si", 0.1663, 0.167, 0.5642], ["Si", 0.3328, 0.4995, 0.5639], ["Si", 0.4995, 0.8337, 0.5636], ["Si", 0.4996, 0.3336, 0.5637], ["Si", 0.6666, 0.6663, 0.5635], ["Si", 0.8337, 0.0005, 0.564], ["Si", 0.6655, 0.1665, 0.5641], ["Si", 0.8331, 0.4994, 0.5638], ["Si", 0.0002, 0.8337, 0.5636], ["Si", 0.0005, 0.3338, 0.5638], ["C", 0.1667, 0.5, 0.5495], ["C", 0.3333, 0.8333, 0.5495], ["C", 0.1667, 1.0, 0.5495], ["C", 0.3333, 0.3333, 0.5495], ["C", 0.5, 0.6667, 0.5495], ["C", 0.5, 0.1667, 0.5495], ["C", 0.6667, 0.5, 0.5495], ["C", 0.8333, 0.8333, 0.5495], ["C", 0.6667, 1.0, 0.5495], ["C", 0.8333, 0.3333, 0.5495], ["C", 0.0, 0.6667, 0.5495], ["C", 0.0, 0.1667, 0.5495], ["Si", 0.1667, 0.5, 0.5066], ["Si", 0.3333, 0.8333, 0.5066], ["Si", 0.1667, 1.0, 0.5066], ["Si", 0.3333, 0.3333, 0.5066], ["Si", 0.5, 0.6667, 0.5066], ["Si", 0.5, 0.1667, 0.5066], ["Si", 0.6667, 0.5, 0.5066], ["Si", 0.8333, 0.8333, 0.5066], ["Si", 0.6667, 1.0, 0.5066], ["Si", 0.8333, 0.3333, 0.5066], ["Si", 0.0, 0.6667, 0.5066], ["Si", 0.0, 0.1667, 0.5066], ["C", 0.1667, 0.6667, 0.4923], ["C", 0.3333, 0.0, 0.4923], ["C", 0.1667, 0.1667, 0.4923], ["C", 0.3333, 0.5, 0.4923], ["C", 0.5, 0.8333, 0.4923], ["C", 0.5, 0.3333, 0.4923], ["C", 0.6667, 0.6667, 0.4923], ["C", 0.8333, 0.0, 0.4923], ["C", 0.6667, 0.1667, 0.4923], ["C", 0.8333, 0.5, 0.4923], ["C", 0.0, 0.8333, 0.4923], ["C", 0.0, 0.3333, 0.4923], ["Si", 0.1667, 0.6667, 0.4496], ["Si", 0.3333, 0.0, 0.4496], ["Si", 0.1667, 0.1667, 0.4496], ["Si", 0.3333, 0.5, 0.4496], ["Si", 0.5, 0.8333, 0.4496], ["Si", 0.5, 0.3333, 0.4496], ["Si", 0.6667, 0.6667, 0.4496], ["Si", 0.8333, 0.0, 0.4496], ["Si", 0.6667, 0.1667, 0.4496], ["Si", 0.8333, 0.5, 0.4496], ["Si", 0.0, 0.8333, 0.4496], ["Si", 0.0, 0.3333, 0.4496], ["C", 1.0, 0.5, 0.4355], ["C", 0.1667, 0.8333, 0.4355], ["C", 0.0, 0.0, 0.4355], ["C", 0.1667, 0.3333, 0.4355], ["C", 0.3333, 0.6667, 0.4355], ["C", 0.3333, 0.1667, 0.4355], ["C", 0.5, 0.5, 0.4355], ["C", 0.6667, 0.8333, 0.4355], ["C", 0.5, 1.0, 0.4355], ["C", 0.6667, 0.3333, 0.4355], ["C", 0.8333, 0.6667, 0.4355], ["C", 0.8333, 0.1667, 0.4355], ["Si", 1.0, 0.5, 0.3926], ["Si", 0.1667, 0.8333, 0.3926], ["Si", 0.0, 0.0, 0.3926], ["Si", 0.1667, 0.3333, 0.3926], ["Si", 0.3333, 0.6667, 0.3926], ["Si", 0.3333, 0.1667, 0.3926], ["Si", 0.5, 0.5, 0.3926], ["Si", 0.6667, 0.8333, 0.3926], ["Si", 0.5, 1.0, 0.3926], ["Si", 0.6667, 0.3333, 0.3926], ["Si", 0.8333, 0.6667, 0.3926], ["Si", 0.8333, 0.1667, 0.3926], ["C", 0.1667, 0.6667, 0.3783], ["C", 0.3333, 0.0, 0.3783], ["C", 0.1667, 0.1667, 0.3783], ["C", 0.3333, 0.5, 0.3783], ["C", 0.5, 0.8333, 0.3783], ["C", 0.5, 0.3333, 0.3783], ["C", 0.6667, 0.6667, 0.3783], ["C", 0.8333, 0.0, 0.3783], ["C", 0.6667, 0.1667, 0.3783], ["C", 0.8333, 0.5, 0.3783], ["C", 0.0, 0.8333, 0.3783], ["C", 0.0, 0.3333, 0.3783], ["H", 0.1667, 0.6667, 0.3541], ["H", 0.3333, 0.0, 0.3541], ["H", 0.1667, 0.1667, 0.3541], ["H", 0.3333, 0.5, 0.3541], ["H", 0.5, 0.8333, 0.3541], ["H", 0.5, 0.3333, 0.3541], ["H", 0.6667, 0.6667, 0.3541], ["H", 0.8333, 0.0, 0.3541], ["H", 0.6667, 0.1667, 0.3541], ["H", 0.8333, 0.5, 0.3541], ["H", 0.0, 0.8333, 0.3541], ["H", 0.0, 0.3333, 0.3541], ["Si", 0.0016, 0.5018, 0.9979], ["Si", 0.1694, 0.8351, 0.9989], ["Si", 0.9973, 0.0003, 0.0005], ["Si", 0.1654, 0.3311, 0.999], ["Si", 0.3334, 0.6668, 0.0004], ["Si", 0.3348, 0.1679, 0.9981], ["Si", 0.4986, 0.5024, 0.0002], ["Si", 0.6667, 0.8359, 0.9995], ["Si", 0.4998, 0.0032, 0.9994], ["Si", 0.6665, 0.3377, 0.9982], ["Si", 0.8328, 0.6705, 0.9981], ["Si", 0.8337, 0.1687, 0.9998], ["C", 0.1667, 0.6675, 0.0135], ["C", 0.3331, 0.0003, 0.0137], ["C", 0.1662, 0.1656, 0.0137], ["C", 0.3317, 0.5003, 0.0141], ["C", 0.4997, 0.8352, 0.0133], ["C", 0.5005, 0.3358, 0.0137], ["C", 0.6674, 0.6695, 0.0138], ["C", 0.8319, 0.0016, 0.0143], ["C", 0.6661, 0.1696, 0.0132], ["C", 0.8349, 0.5035, 0.0126], ["C", 0.0011, 0.834, 0.0131], ["C", 0.0001, 0.3355, 0.0137], ["Si", 0.1664, 0.6665, 0.0567], ["Si", 0.3331, 1.0, 0.0566], ["Si", 0.1667, 0.1665, 0.0565], ["Si", 0.3329, 0.4998, 0.0569], ["Si", 0.4999, 0.8336, 0.0567], ["Si", 0.5002, 0.3336, 0.0565], ["Si", 0.6672, 0.667, 0.0567], ["Si", 0.8331, 0.0004, 0.057], ["Si", 0.6664, 0.1674, 0.0565], ["Si", 0.8335, 0.5004, 0.0562], ["Si", 0.0004, 0.8332, 0.0566], ["Si", 1.0, 0.3338, 0.0565], ["C", 0.1667, 0.5, 0.0712], ["C", 0.3333, 0.8333, 0.0712], ["C", 0.1667, 1.0, 0.0712], ["C", 0.3333, 0.3333, 0.0712], ["C", 0.5, 0.6667, 0.0712], ["C", 0.5, 0.1667, 0.0712], ["C", 0.6667, 0.5, 0.0712], ["C", 0.8333, 0.8333, 0.0712], ["C", 0.6667, 1.0, 0.0712], ["C", 0.8333, 0.3333, 0.0712], ["C", 0.0, 0.6667, 0.0712], ["C", 0.0, 0.1667, 0.0712], ["Si", 0.1667, 0.5, 0.1141], ["Si", 0.3333, 0.8333, 0.1141], ["Si", 0.1667, 1.0, 0.1141], ["Si", 0.3333, 0.3333, 0.1141], ["Si", 0.5, 0.6667, 0.1141], ["Si", 0.5, 0.1667, 0.1141], ["Si", 0.6667, 0.5, 0.1141], ["Si", 0.8333, 0.8333, 0.1141], ["Si", 0.6667, 1.0, 0.1141], ["Si", 0.8333, 0.3333, 0.1141], ["Si", 0.0, 0.6667, 0.1141], ["Si", 0.0, 0.1667, 0.1141], ["C", 0.1667, 0.6667, 0.1283], ["C", 0.3333, 0.0, 0.1283], ["C", 0.1667, 0.1667, 0.1283], ["C", 0.3333, 0.5, 0.1283], ["C", 0.5, 0.8333, 0.1283], ["C", 0.5, 0.3333, 0.1283], ["C", 0.6667, 0.6667, 0.1283], ["C", 0.8333, 0.0, 0.1283], ["C", 0.6667, 0.1667, 0.1283], ["C", 0.8333, 0.5, 0.1283], ["C", 0.0, 0.8333, 0.1283], ["C", 0.0, 0.3333, 0.1283], ["Si", 0.1667, 0.6667, 0.1711], ["Si", 0.3333, 0.0, 0.1711], ["Si", 0.1667, 0.1667, 0.1711], ["Si", 0.3333, 0.5, 0.1711], ["Si", 0.5, 0.8333, 0.1711], ["Si", 0.5, 0.3333, 0.1711], ["Si", 0.6667, 0.6667, 0.1711], ["Si", 0.8333, 0.0, 0.1711], ["Si", 0.6667, 0.1667, 0.1711], ["Si", 0.8333, 0.5, 0.1711], ["Si", 0.0, 0.8333, 0.1711], ["Si", 0.0, 0.3333, 0.1711], ["C", 1.0, 0.5, 0.1852], ["C", 0.1667, 0.8333, 0.1852], ["C", 0.0, 0.0, 0.1852], ["C", 0.1667, 0.3333, 0.1852], ["C", 0.3333, 0.6667, 0.1852], ["C", 0.3333, 0.1667, 0.1852], ["C", 0.5, 0.5, 0.1852], ["C", 0.6667, 0.8333, 0.1852], ["C", 0.5, 1.0, 0.1852], ["C", 0.6667, 0.3333, 0.1852], ["C", 0.8333, 0.6667, 0.1852], ["C", 0.8333, 0.1667, 0.1852], ["Si", 1.0, 0.5, 0.2281], ["Si", 0.1667, 0.8333, 0.2281], ["Si", 0.0, 0.0, 0.2281], ["Si", 0.1667, 0.3333, 0.2281], ["Si", 0.3333, 0.6667, 0.2281], ["Si", 0.3333, 0.1667, 0.2281], ["Si", 0.5, 0.5, 0.2281], ["Si", 0.6667, 0.8333, 0.2281], ["Si", 0.5, 1.0, 0.2281], ["Si", 0.6667, 0.3333, 0.2281], ["Si", 0.8333, 0.6667, 0.2281], ["Si", 0.8333, 0.1667, 0.2281], ["C", 0.1667, 0.6667, 0.2424], ["C", 0.3333, 0.0, 0.2424], ["C", 0.1667, 0.1667, 0.2424], ["C", 0.3333, 0.5, 0.2424], ["C", 0.5, 0.8333, 0.2424], ["C", 0.5, 0.3333, 0.2424], ["C", 0.6667, 0.6667, 0.2424], ["C", 0.8333, 0.0, 0.2424], ["C", 0.6667, 0.1667, 0.2424], ["C", 0.8333, 0.5, 0.2424], ["C", 0.0, 0.8333, 0.2424], ["C", 0.0, 0.3333, 0.2424], ["H", 0.1667, 0.6667, 0.2666], ["H", 0.3333, 0.0, 0.2666], ["H", 0.1667, 0.1667, 0.2666], ["H", 0.3333, 0.5, 0.2666], ["H", 0.5, 0.8333, 0.2666], ["H", 0.5, 0.3333, 0.2666], ["H", 0.6667, 0.6667, 0.2666], ["H", 0.8333, 0.0, 0.2666], ["H", 0.6667, 0.1667, 0.2666], ["H", 0.8333, 0.5, 0.2666], ["H", 0.0, 0.8333, 0.2666], ["H", 0.0, 0.3333, 0.2666], ["N", 0.7092, 0.4198, 0.8288], ["O", 0.0122, 0.3677, 0.9009], ["Hf", 0.7333, 0.5543, 0.8652], ["O", 0.6593, 0.8382, 0.7147], ["Hf", 0.4918, 0.1789, 0.9308], ["N", 0.8329, 0.6802, 0.958], ["Hf", 0.5803, 0.1823, 0.7458], ["Hf", 0.3484, 0.4625, 0.7493], ["Hf", 0.4654, 0.8276, 0.8157], ["N", 0.3356, 0.3284, 0.7156], ["O", 0.8361, 0.5309, 0.9039], ["Ca", 0.8193, 0.3377, 0.6895], ["O", 0.065, 0.6374, 0.7743], ["O", 0.6515, 0.8214, 0.6561], ["N", 0.695, 0.3993, 0.7279], ["Hf", 0.6457, 0.9356, 0.7513], ["Hf", 0.5283, 0.4047, 0.8103], ["O", 0.1733, 0.9889, 0.7086], ["O", 0.1604, 0.1632, 0.8818], ["Hf", 0.835, 0.3179, 0.9355], ["N", 0.3463, 0.1645, 0.9603], ["Hf", 0.1238, 0.1883, 0.8089], ["O", 0.6372, 0.0773, 0.7808], ["O", 0.6804, 0.2001, 0.9077], ["O", 0.9785, 0.9888, 0.9631], ["N", 0.5287, 0.5227, 0.8489], ["Hf", 0.1908, 0.4903, 0.9362], ["O", 0.0259, 0.3901, 0.7172], ["O", 0.6529, 0.3458, 0.6581], ["O", 0.174, 0.6737, 0.9072], ["Hf", 0.1627, 0.5412, 0.8694], ["O", 0.674, 0.8417, 0.9622], ["O", 0.1648, 0.3362, 0.6604], ["N", 0.6325, 0.8519, 0.844], ["Hf", 0.7334, 0.5895, 0.7447], ["O", 0.8432, 0.6682, 0.6571], ["N", 0.146, 0.0152, 0.7854], ["O", 0.8914, 0.3232, 0.7864], ["O", 0.337, 0.1869, 0.6589], ["Ca", 0.8127, 0.0139, 0.6845], ["O", 0.0127, 0.5082, 0.6581], ["O", 0.5032, 0.5129, 0.9631], ["N", 0.6733, 0.3467, 0.9582], ["N", 0.3138, 0.5034, 0.894], ["O", 0.5011, 0.8198, 0.9068], ["Hf", 0.9602, 0.1922, 0.8696], ["Hf", 0.8222, 0.8622, 0.9333], ["O", 0.0626, 0.5989, 0.8338], ["Hf", 0.999, 0.9481, 0.7516], ["O", 0.5955, 0.797, 0.7855], ["Hf", 0.3592, 0.8428, 0.9322], ["Hf", 0.2688, 0.7385, 0.7512], ["O", 0.501, 0.0351, 0.8318], ["O", 0.8977, 0.7667, 0.722], ["O", 0.3303, 0.6677, 0.962], ["Hf", 0.5189, 0.691, 0.8762], ["Hf", 0.3473, 0.9547, 0.6944], ["N", 0.8753, 0.7501, 0.8424], ["Hf", 0.7894, 0.8656, 0.8148], ["Ca", 0.1588, 0.1443, 0.9351], ["N", 0.8714, 0.0185, 0.7719], ["Hf", 0.1774, 0.1787, 0.6886], ["N", 0.1655, 0.3323, 0.9606], ["Hf", 0.3581, 0.3532, 0.8753], ["Hf", 0.6416, 0.5074, 0.9356], ["O", 0.1711, 0.9185, 0.8415], ["Hf", 0.5267, 0.3678, 0.6923], ["Hf", 0.1676, 0.5439, 0.6901], ["O", 0.5448, 0.5166, 0.7716], ["O", 0.8298, 0.1856, 0.6567], ["O", 0.5998, 0.5739, 0.7117], ["N", 0.0095, 0.5079, 0.9577], ["O", 0.4945, 0.0005, 0.9614], ["O", 0.3461, 0.6936, 0.8487], ["O", 0.8808, 0.0146, 0.8987], ["N", 0.3439, 0.6133, 0.721], ["N", 0.5078, 0.3511, 0.9024], ["Hf", 0.3354, 0.0536, 0.809], ["O", 0.5018, 0.5075, 0.6584], ["O", 0.8317, 0.1726, 0.9625], ["Hf", 0.03, 0.9401, 0.8684], ["O", 0.1793, 0.8443, 0.6572], ["O", 0.1746, 0.8238, 0.9605], ["O", 0.6817, 0.6796, 0.9024], ["O", 0.4728, 0.1622, 0.7067], ["Hf", 0.517, 0.678, 0.6878], ["Hf", 0.0042, 0.8212, 0.6814], ["N", 0.5042, 0.2235, 0.7856], ["N", 0.0038, 0.9926, 0.6609], ["O", 0.0093, 0.1097, 0.7201], ["O", 0.793, 0.189, 0.8499], ["O", 0.7509, 0.1448, 0.7269], ["N", 0.4436, 0.9305, 0.7344], ["O", 0.3801, 0.9978, 0.9046], ["O", 0.4794, 0.9844, 0.659], ["O", 0.3076, 0.62, 0.7839], ["O", 0.1717, 0.7243, 0.7086], ["Ca", 0.5878, 0.0206, 0.8776], ["O", 0.8699, 0.7516, 0.7805], ["Hf", 0.95, 0.2281, 0.7502], ["Hf", 0.0362, 0.7544, 0.8104], ["Hf", 0.0966, 0.479, 0.8003], ["N", 0.1155, 0.3633, 0.8385], ["N", 0.1529, 0.3307, 0.7732], ["O", 0.3025, 0.8614, 0.7927], ["O", 0.0034, 0.8507, 0.9094], ["Hf", 0.7007, 0.228, 0.815], ["Hf", 0.9998, 0.6773, 0.9329], ["N", 0.9588, 0.0453, 0.8361], ["O", 0.3398, 0.6583, 0.6585], ["O", 0.3244, 0.2427, 0.828]]}, "structure_after_r2scan": {"lattice_angstrom": [[9.228, 5.328, 0.0], [-9.228, 5.328, 0.0], [0.0, 0.0, 44.152]], "sites_fractional": [["Si", 0.0007, 0.501, 0.6208], ["Si", 0.1708, 0.8358, 0.6195], ["Si", 0.9993, 0.9976, 0.6221], ["Si", 0.1647, 0.3334, 0.6222], ["Si", 0.3356, 0.6662, 0.6204], ["Si", 0.3338, 0.17, 0.6212], ["Si", 0.5, 0.5002, 0.6207], ["Si", 0.6646, 0.8316, 0.6194], ["Si", 0.498, 0.9987, 0.622], ["Si", 0.6634, 0.3335, 0.6212], ["Si", 0.8329, 0.6644, 0.6203], ["Si", 0.832, 0.17, 0.6207], ["C", 0.1688, 0.6674, 0.6069], ["C", 0.3349, 0.0036, 0.6068], ["C", 0.1655, 0.1671, 0.6077], ["C", 0.3324, 0.4986, 0.6071], ["C", 0.4989, 0.8336, 0.6064], ["C", 0.4989, 0.3344, 0.6066], ["C", 0.6667, 0.6656, 0.6063], ["C", 0.8331, 0.0006, 0.6073], ["C", 0.6634, 0.1663, 0.6072], ["C", 0.8327, 0.4981, 0.6068], ["C", 0.0008, 0.8324, 0.6065], ["C", 0.001, 0.335, 0.6068], ["Si", 0.1671, 0.6665, 0.5637], ["Si", 0.3339, 0.0011, 0.5638], ["Si", 0.1662, 0.1667, 0.5643], ["Si", 0.3329, 0.4993, 0.5639], ["Si", 0.4995, 0.8336, 0.5636], ["Si", 0.4997, 0.3334, 0.5637], ["Si", 0.6666, 0.6661, 0.5636], ["Si", 0.8336, 0.0002, 0.5641], ["Si", 0.6656, 0.1664, 0.5641], ["Si", 0.8332, 0.4992, 0.5638], ["Si", 0.0001, 0.8333, 0.5637], ["Si", 0.0004, 0.3336, 0.5639], ["C", 0.1667, 0.5, 0.5495], ["C", 0.3333, 0.8333, 0.5495], ["C", 0.1667, 1.0, 0.5495], ["C", 0.3333, 0.3333, 0.5495], ["C", 0.5, 0.6667, 0.5495], ["C", 0.5, 0.1667, 0.5495], ["C", 0.6667, 0.5, 0.5495], ["C", 0.8333, 0.8333, 0.5495], ["C", 0.6667, 1.0, 0.5495], ["C", 0.8333, 0.3333, 0.5495], ["C", 0.0, 0.6667, 0.5495], ["C", 0.0, 0.1667, 0.5495], ["Si", 0.1667, 0.5, 0.5066], ["Si", 0.3333, 0.8333, 0.5066], ["Si", 0.1667, 1.0, 0.5066], ["Si", 0.3333, 0.3333, 0.5066], ["Si", 0.5, 0.6667, 0.5066], ["Si", 0.5, 0.1667, 0.5066], ["Si", 0.6667, 0.5, 0.5066], ["Si", 0.8333, 0.8333, 0.5066], ["Si", 0.6667, 1.0, 0.5066], ["Si", 0.8333, 0.3333, 0.5066], ["Si", 0.0, 0.6667, 0.5066], ["Si", 0.0, 0.1667, 0.5066], ["C", 0.1667, 0.6667, 0.4923], ["C", 0.3333, 0.0, 0.4923], ["C", 0.1667, 0.1667, 0.4923], ["C", 0.3333, 0.5, 0.4923], ["C", 0.5, 0.8333, 0.4923], ["C", 0.5, 0.3333, 0.4923], ["C", 0.6667, 0.6667, 0.4923], ["C", 0.8333, 0.0, 0.4923], ["C", 0.6667, 0.1667, 0.4923], ["C", 0.8333, 0.5, 0.4923], ["C", 0.0, 0.8333, 0.4923], ["C", 0.0, 0.3333, 0.4923], ["Si", 0.1667, 0.6667, 0.4496], ["Si", 0.3333, 0.0, 0.4496], ["Si", 0.1667, 0.1667, 0.4496], ["Si", 0.3333, 0.5, 0.4496], ["Si", 0.5, 0.8333, 0.4496], ["Si", 0.5, 0.3333, 0.4496], ["Si", 0.6667, 0.6667, 0.4496], ["Si", 0.8333, 0.0, 0.4496], ["Si", 0.6667, 0.1667, 0.4496], ["Si", 0.8333, 0.5, 0.4496], ["Si", 0.0, 0.8333, 0.4496], ["Si", 0.0, 0.3333, 0.4496], ["C", 1.0, 0.5, 0.4355], ["C", 0.1667, 0.8333, 0.4355], ["C", 0.0, 0.0, 0.4355], ["C", 0.1667, 0.3333, 0.4355], ["C", 0.3333, 0.6667, 0.4355], ["C", 0.3333, 0.1667, 0.4355], ["C", 0.5, 0.5, 0.4355], ["C", 0.6667, 0.8333, 0.4355], ["C", 0.5, 1.0, 0.4355], ["C", 0.6667, 0.3333, 0.4355], ["C", 0.8333, 0.6667, 0.4355], ["C", 0.8333, 0.1667, 0.4355], ["Si", 1.0, 0.5, 0.3926], ["Si", 0.1667, 0.8333, 0.3926], ["Si", 0.0, 0.0, 0.3926], ["Si", 0.1667, 0.3333, 0.3926], ["Si", 0.3333, 0.6667, 0.3926], ["Si", 0.3333, 0.1667, 0.3926], ["Si", 0.5, 0.5, 0.3926], ["Si", 0.6667, 0.8333, 0.3926], ["Si", 0.5, 1.0, 0.3926], ["Si", 0.6667, 0.3333, 0.3926], ["Si", 0.8333, 0.6667, 0.3926], ["Si", 0.8333, 0.1667, 0.3926], ["C", 0.1667, 0.6667, 0.3783], ["C", 0.3333, 0.0, 0.3783], ["C", 0.1667, 0.1667, 0.3783], ["C", 0.3333, 0.5, 0.3783], ["C", 0.5, 0.8333, 0.3783], ["C", 0.5, 0.3333, 0.3783], ["C", 0.6667, 0.6667, 0.3783], ["C", 0.8333, 0.0, 0.3783], ["C", 0.6667, 0.1667, 0.3783], ["C", 0.8333, 0.5, 0.3783], ["C", 0.0, 0.8333, 0.3783], ["C", 0.0, 0.3333, 0.3783], ["H", 0.1667, 0.6667, 0.3541], ["H", 0.3333, 0.0, 0.3541], ["H", 0.1667, 0.1667, 0.3541], ["H", 0.3333, 0.5, 0.3541], ["H", 0.5, 0.8333, 0.3541], ["H", 0.5, 0.3333, 0.3541], ["H", 0.6667, 0.6667, 0.3541], ["H", 0.8333, 0.0, 0.3541], ["H", 0.6667, 0.1667, 0.3541], ["H", 0.8333, 0.5, 0.3541], ["H", 0.0, 0.8333, 0.3541], ["H", 0.0, 0.3333, 0.3541], ["Si", 0.0011, 0.4989, 0.9983], ["Si", 0.1691, 0.8324, 0.9993], ["Si", 0.997, 0.998, 0.0007], ["Si", 0.1653, 0.3293, 0.9995], ["Si", 0.333, 0.6642, 0.0007], ["Si", 0.3341, 0.1651, 0.9986], ["Si", 0.4989, 0.5001, 0.0009], ["Si", 0.6667, 0.8334, 0.9999], ["Si", 0.499, 0.9997, 0.9998], ["Si", 0.6659, 0.3348, 0.9985], ["Si", 0.8325, 0.6678, 0.9985], ["Si", 0.8331, 0.1665, 0.0002], ["C", 0.1667, 0.6654, 0.0138], ["C", 0.333, 0.998, 0.014], ["C", 0.1657, 0.1636, 0.0139], ["C", 0.3322, 0.4985, 0.0143], ["C", 0.4997, 0.8328, 0.0135], ["C", 0.5, 0.3335, 0.014], ["C", 0.6672, 0.6675, 0.0142], ["C", 0.8319, 0.9999, 0.0145], ["C", 0.6654, 0.1669, 0.0134], ["C", 0.8343, 0.501, 0.0128], ["C", 0.0011, 0.8322, 0.0132], ["C", 0.9996, 0.333, 0.014], ["Si", 0.1662, 0.6661, 0.0567], ["Si", 0.333, 0.9994, 0.0567], ["Si", 0.1665, 0.166, 0.0566], ["Si", 0.3329, 0.4995, 0.057], ["Si", 0.4999, 0.8331, 0.0568], ["Si", 0.5001, 0.3331, 0.0566], ["Si", 0.6672, 0.6668, 0.0568], ["Si", 0.8331, 0.0001, 0.0571], ["Si", 0.6661, 0.1669, 0.0566], ["Si", 0.8334, 0.5001, 0.0562], ["Si", 0.0004, 0.8328, 0.0566], ["Si", 0.9999, 0.3335, 0.0566], ["C", 0.1667, 0.5, 0.0712], ["C", 0.3333, 0.8333, 0.0712], ["C", 0.1667, 1.0, 0.0712], ["C", 0.3333, 0.3333, 0.0712], ["C", 0.5, 0.6667, 0.0712], ["C", 0.5, 0.1667, 0.0712], ["C", 0.6667, 0.5, 0.0712], ["C", 0.8333, 0.8333, 0.0712], ["C", 0.6667, 1.0, 0.0712], ["C", 0.8333, 0.3333, 0.0712], ["C", 0.0, 0.6667, 0.0712], ["C", 0.0, 0.1667, 0.0712], ["Si", 0.1667, 0.5, 0.1141], ["Si", 0.3333, 0.8333, 0.1141], ["Si", 0.1667, 1.0, 0.1141], ["Si", 0.3333, 0.3333, 0.1141], ["Si", 0.5, 0.6667, 0.1141], ["Si", 0.5, 0.1667, 0.1141], ["Si", 0.6667, 0.5, 0.1141], ["Si", 0.8333, 0.8333, 0.1141], ["Si", 0.6667, 1.0, 0.1141], ["Si", 0.8333, 0.3333, 0.1141], ["Si", 0.0, 0.6667, 0.1141], ["Si", 0.0, 0.1667, 0.1141], ["C", 0.1667, 0.6667, 0.1283], ["C", 0.3333, 0.0, 0.1283], ["C", 0.1667, 0.1667, 0.1283], ["C", 0.3333, 0.5, 0.1283], ["C", 0.5, 0.8333, 0.1283], ["C", 0.5, 0.3333, 0.1283], ["C", 0.6667, 0.6667, 0.1283], ["C", 0.8333, 0.0, 0.1283], ["C", 0.6667, 0.1667, 0.1283], ["C", 0.8333, 0.5, 0.1283], ["C", 0.0, 0.8333, 0.1283], ["C", 0.0, 0.3333, 0.1283], ["Si", 0.1667, 0.6667, 0.1711], ["Si", 0.3333, 0.0, 0.1711], ["Si", 0.1667, 0.1667, 0.1711], ["Si", 0.3333, 0.5, 0.1711], ["Si", 0.5, 0.8333, 0.1711], ["Si", 0.5, 0.3333, 0.1711], ["Si", 0.6667, 0.6667, 0.1711], ["Si", 0.8333, 0.0, 0.1711], ["Si", 0.6667, 0.1667, 0.1711], ["Si", 0.8333, 0.5, 0.1711], ["Si", 0.0, 0.8333, 0.1711], ["Si", 0.0, 0.3333, 0.1711], ["C", 1.0, 0.5, 0.1852], ["C", 0.1667, 0.8333, 0.1852], ["C", 0.0, 0.0, 0.1852], ["C", 0.1667, 0.3333, 0.1852], ["C", 0.3333, 0.6667, 0.1852], ["C", 0.3333, 0.1667, 0.1852], ["C", 0.5, 0.5, 0.1852], ["C", 0.6667, 0.8333, 0.1852], ["C", 0.5, 1.0, 0.1852], ["C", 0.6667, 0.3333, 0.1852], ["C", 0.8333, 0.6667, 0.1852], ["C", 0.8333, 0.1667, 0.1852], ["Si", 1.0, 0.5, 0.2281], ["Si", 0.1667, 0.8333, 0.2281], ["Si", 0.0, 0.0, 0.2281], ["Si", 0.1667, 0.3333, 0.2281], ["Si", 0.3333, 0.6667, 0.2281], ["Si", 0.3333, 0.1667, 0.2281], ["Si", 0.5, 0.5, 0.2281], ["Si", 0.6667, 0.8333, 0.2281], ["Si", 0.5, 1.0, 0.2281], ["Si", 0.6667, 0.3333, 0.2281], ["Si", 0.8333, 0.6667, 0.2281], ["Si", 0.8333, 0.1667, 0.2281], ["C", 0.1667, 0.6667, 0.2424], ["C", 0.3333, 0.0, 0.2424], ["C", 0.1667, 0.1667, 0.2424], ["C", 0.3333, 0.5, 0.2424], ["C", 0.5, 0.8333, 0.2424], ["C", 0.5, 0.3333, 0.2424], ["C", 0.6667, 0.6667, 0.2424], ["C", 0.8333, 0.0, 0.2424], ["C", 0.6667, 0.1667, 0.2424], ["C", 0.8333, 0.5, 0.2424], ["C", 0.0, 0.8333, 0.2424], ["C", 0.0, 0.3333, 0.2424], ["H", 0.1667, 0.6667, 0.2666], ["H", 0.3333, 0.0, 0.2666], ["H", 0.1667, 0.1667, 0.2666], ["H", 0.3333, 0.5, 0.2666], ["H", 0.5, 0.8333, 0.2666], ["H", 0.5, 0.3333, 0.2666], ["H", 0.6667, 0.6667, 0.2666], ["H", 0.8333, 0.0, 0.2666], ["H", 0.6667, 0.1667, 0.2666], ["H", 0.8333, 0.5, 0.2666], ["H", 0.0, 0.8333, 0.2666], ["H", 0.0, 0.3333, 0.2666], ["N", 0.7094, 0.4104, 0.8294], ["O", 0.0135, 0.3615, 0.9008], ["Hf", 0.7377, 0.5491, 0.865], ["O", 0.6623, 0.8309, 0.7151], ["Hf", 0.4883, 0.1727, 0.9315], ["N", 0.8329, 0.6753, 0.9584], ["Hf", 0.5792, 0.1729, 0.7455], ["Hf", 0.353, 0.4584, 0.7488], ["Hf", 0.4676, 0.8204, 0.8154], ["N", 0.3349, 0.3204, 0.7158], ["O", 0.8341, 0.5227, 0.9048], ["Ca", 0.8203, 0.3327, 0.6892], ["O", 0.0672, 0.6294, 0.7739], ["O", 0.6515, 0.8199, 0.6563], ["N", 0.6945, 0.391, 0.7281], ["Hf", 0.6535, 0.9318, 0.7515], ["Hf", 0.5304, 0.3978, 0.8103], ["O", 0.1716, 0.9828, 0.7089], ["O", 0.162, 0.1565, 0.8819], ["Hf", 0.8333, 0.3142, 0.9353], ["N", 0.3428, 0.1589, 0.9608], ["Hf", 0.1222, 0.1779, 0.808], ["O", 0.6358, 0.0673, 0.781], ["O", 0.6767, 0.1905, 0.9086], ["O", 0.9784, 0.9858, 0.9634], ["N", 0.533, 0.5158, 0.8494], ["Hf", 0.1911, 0.4856, 0.9363], ["O", 0.0287, 0.3846, 0.7166], ["O", 0.6536, 0.3408, 0.6583], ["O", 0.1741, 0.6674, 0.9076], ["Hf", 0.164, 0.5346, 0.8692], ["O", 0.6752, 0.8379, 0.9627], ["O", 0.1649, 0.3356, 0.6605], ["N", 0.635, 0.8473, 0.8441], ["Hf", 0.7345, 0.5827, 0.7442], ["O", 0.8411, 0.6654, 0.6573], ["N", 0.1457, 0.0043, 0.7856], ["O", 0.8947, 0.3159, 0.7865], ["O", 0.3379, 0.1839, 0.6591], ["Ca", 0.8128, 0.0085, 0.6845], ["O", 0.0109, 0.5064, 0.6583], ["O", 0.5057, 0.5089, 0.9638], ["N", 0.6711, 0.3414, 0.9586], ["N", 0.315, 0.4974, 0.894], ["O", 0.5014, 0.8128, 0.907], ["Hf", 0.9591, 0.1846, 0.8698], ["Hf", 0.8223, 0.8588, 0.9337], ["O", 0.0665, 0.595, 0.8336], ["Hf", 0.0022, 0.9402, 0.751], ["O", 0.5994, 0.7919, 0.7854], ["Hf", 0.3594, 0.8363, 0.9323], ["Hf", 0.2705, 0.7312, 0.7503], ["O", 0.5015, 0.0277, 0.8319], ["O", 0.8992, 0.7585, 0.7215], ["O", 0.3286, 0.6622, 0.9624], ["Hf", 0.5206, 0.6851, 0.8763], ["Hf", 0.3476, 0.9502, 0.6941], ["N", 0.8795, 0.7447, 0.8425], ["Hf", 0.7925, 0.8591, 0.8153], ["Ca", 0.1568, 0.1416, 0.935], ["N", 0.8784, 0.0158, 0.7725], ["Hf", 0.1763, 0.1751, 0.6881], ["N", 0.1662, 0.3305, 0.9611], ["Hf", 0.3591, 0.3464, 0.875], ["Hf", 0.6406, 0.5036, 0.9357], ["O", 0.176, 0.9128, 0.8419], ["Hf", 0.5255, 0.361, 0.692], ["Hf", 0.1685, 0.538, 0.6891], ["O", 0.548, 0.5106, 0.772], ["O", 0.8303, 0.1806, 0.657], ["O", 0.5966, 0.5656, 0.7121], ["N", 0.0084, 0.5037, 0.9581], ["O", 0.4911, 0.9939, 0.9619], ["O", 0.3488, 0.6851, 0.8482], ["O", 0.882, 0.0145, 0.8999], ["N", 0.3447, 0.6076, 0.7205], ["N", 0.5022, 0.3433, 0.9037], ["Hf", 0.339, 0.0474, 0.8091], ["O", 0.5019, 0.5039, 0.6586], ["O", 0.8307, 0.1722, 0.963], ["Hf", 0.036, 0.934, 0.8684], ["O", 0.18, 0.841, 0.6572], ["O", 0.1727, 0.8187, 0.9611], ["O", 0.6823, 0.6745, 0.9027], ["O", 0.4698, 0.1559, 0.7071], ["Hf", 0.5187, 0.6736, 0.6875], ["Hf", 0.0048, 0.816, 0.681], ["N", 0.5086, 0.2175, 0.7859], ["N", 0.0041, 0.9895, 0.6612], ["O", 0.011, 0.1048, 0.7201], ["O", 0.792, 0.182, 0.8501], ["O", 0.7539, 0.1402, 0.7274], ["N", 0.4458, 0.9246, 0.7344], ["O", 0.3781, 0.9912, 0.9053], ["O", 0.4817, 0.9843, 0.6591], ["O", 0.3117, 0.6147, 0.7832], ["O", 0.172, 0.7187, 0.7084], ["Ca", 0.5854, 0.0148, 0.8778], ["O", 0.8729, 0.7441, 0.7801], ["Hf", 0.956, 0.2257, 0.7497], ["Hf", 0.0434, 0.7502, 0.8094], ["Hf", 0.1012, 0.4735, 0.8], ["N", 0.1163, 0.3563, 0.8385], ["N", 0.1571, 0.3274, 0.7733], ["O", 0.3001, 0.8523, 0.7929], ["O", 0.0043, 0.847, 0.9096], ["Hf", 0.705, 0.2219, 0.8147], ["Hf", 0.0006, 0.6734, 0.9333], ["N", 0.9612, 0.0374, 0.8367], ["O", 0.3417, 0.6572, 0.6585], ["O", 0.3251, 0.235, 0.8275]]}, "definitions": "The barrier for holes is the channel's valence edge less the insulator's, and that for electrons is the insulator's conduction edge less the channel's. By our own rule, the glass's valence edge passes over one filled level for every 20 anions, which in oxides usually puts it 0.2 to 0.7 eV under the highest, and with nitrogen can put it further. Its conduction edge passes over up to as many empty levels that are spread over fewer than ten atoms.", "run_times": ["r²SCAN and HSE06 on the channel's crystal (8 atoms): 8 s on 16 vCPUs (Intel Xeon).", "melt, quench and vibrations of the glass with PET-MAD, 6 runs (106 atoms): 1,620 to 2,416 s each on 4 vCPUs (AMD EPYC).", "r²SCAN relaxation of the glass in the DFT code, 6 runs (106 atoms): 438 to 1,194 s each on 16 vCPUs (Intel Xeon).", "levels of the glass in the DFT code, once with HSE06 and twice with dielectric-dependent PBE0, 6 runs (106 atoms): 785 to 1,498 s each on 16 vCPUs (Intel Xeon).", "melt and quench of the insulator on the channel with PET-MAD, 10 runs (279 atoms): 1,269 to 1,679 s each on 16 vCPUs (AMD EPYC, Intel Xeon).", "r²SCAN relaxation of the stack in the DFT code, 10 runs (375 atoms): 412 to 892 s each on 16 vCPUs (Intel Xeon)."]}